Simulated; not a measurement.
{"formula": "YAsSe", "space_group": "I4/mmm", "property": "Bader charges", "method": {"name": "r²SCAN, with Bader's analysis of the density", "program": "our DFT code", "known_error": "In our tests on over 100 crystals, our DFT code's and VASP's mean charges of an element differed by 0.01 e in the median, and by about 0.3 e at most, in perchlorates, where our DFT code's match a calculation with all the electrons."}, "notes": ["A Bader charge is not an oxidation state: in a salt it's usually smaller, and in an alloy it also counts how the atoms share the space.", "Our own script averages the atoms' charges, and gives any maximum of the density on a bond between two like atoms of a non-metal or metalloid to those atoms.", "Electrons between the atoms, as in an electride, count as an atom's unless the density has a maximum there."], "caution": "The crystal's structure or ground state is in some doubt; see the notes after the results.", "structure": {"cell": {"a": 3.897, "c": 17.649}, "sites": [["Y", "4e", 0, 0, 0.1398], ["As", "4c", 0, 0.5, 0], ["Se", "4e", 0, 0, 0.3122]], "relaxed_in": "r²SCAN", "starting_structure": "a calculated one from the Alexandria database"}, "values": {"mean_charges_e": {"Y": 1.89, "As": -0.6, "Se": -1.29}, "mean_basin_volumes_Å3": {"Y": 14.7, "As": 23.7, "Se": 28.6}}, "ground_state": {"method": "r²SCAN", "program": "our DFT code", "energy_above_hull_meV_per_atom": 39, "magnetic_order": "none"}, "notes_on_the_results": {"notes": ["The remaining notes are on the crystal's structure and ground state.", "The crystal lies 39 meV per atom above another structure of this formula, one from the Materials Project in space group Pnma."]}, "run_times": {"this_property": ["Our DFT code, r²SCAN single point with Bader charges (6 atoms, 675 k-points): 8 s on 4 vCPUs (AMD EPYC)."]}}